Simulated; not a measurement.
{"formula": "La2CuMnO6", "space_group": "C2/m", "property": "quasiparticle band gap", "method": {"name": "G₀W₀ from HSE06, without phonons or spin–orbit coupling", "program": "VASP 6.6.1", "known_error": "In our tests on 15 magnetic insulators of 3d metals, G₀W₀ from HSE06 was within 0.45 eV of the measured gap, mostly an optical one, in five of divalent manganese, and 0.8 to 1.8 eV too wide in the others, but in one more, which r²SCAN leaves nearly without a gap, it was 1.1 eV too narrow."}, "notes": ["The remaining notes are on the crystal's structure and ground state.", "r²SCAN+U can choose the wrong magnetic order, or give one to a crystal that really has none."], "caution": "The crystal's structure or ground state is in some doubt; see the notes after the results.", "values": {"band_gap_eV": null}, "structure": {"cell": {"a": 9.728, "b": 5.364, "c": 5.434, "beta": 123.65}, "sites": [["La", "4i", 0.2514, 0, 0.7604], ["Cu", "2a", 0, 0, 0], ["Mn", "2d", 0, 0.5, 0.5], ["O", "4i", 0.2716, 0, 0.3449], ["O", "8j", 0.0422, 0.2522, 0.7885]], "relaxed_in": "r²SCAN+U (U = 1.7 eV on Mn)", "starting_structure": "a calculated one from the Alexandria database"}, "ground_state": {"method": "r²SCAN+U", "program": "our DFT code", "energy_above_hull_meV_per_atom": 0, "band_gap_eV": 0.38, "magnetic_order": "antiferromagnetic"}, "notes_on_the_results": {"notes": ["G₀W₀ gives no result, since VASP's run in HSE06 ended with no gap, and so would screen the crystal as a metal. The ground state has a gap, so that run probably settled in another state.", "The remaining notes are on the crystal's structure and ground state.", "The crystal's relaxation began in space group R-3 with 10 atoms in the primitive cell, and didn't keep that symmetry.", "The crystal has moments on Cu, which has no U, and in our tests on such compounds the gap in r²SCAN+U was typically a third of HSE06's."]}, "run_times": {"this_property": ["VASP, ground state for G₀W₀, unfinished (20 atoms, 2×2×2 k-mesh): 23 min on 32 vCPUs (AMD EPYC)."]}}